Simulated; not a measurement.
{"step": "BNB* → BN* + B*", "face": "Ir(211)", "about": "Part of a survey of atoms and small clusters of C, B, Si and P, some with N or O, which a precursor or co-reactant might leave in the thermal atomic layer deposition of Ir on itself. The slab was cut from the crystal at rev-vdW-DF2's lattice (a = 3.859 Å), and is 8.5 Å thick, with its lowest 50% of atoms held. It has (111) terraces three atoms wide, between (100) steps. In rev-vdW-DF2's tests of this slab with Cl, CO and an adatom, a finer k-mesh than the energies' moved an energy of adsorption by up to 0.008 eV (0.4%), a wider cell (where the site was the same) by 0.009 eV (0.5%), and more held layers by 0.02 eV (1.2%), where the percentages are of those energies' mean size.", "method": "Plane-wave PAW DFT in our DFT code. rev-vdW-DF2 made the structures and vibrations, from starts that learned potentials proposed, and r²SCAN+rVV10, optB88-vdW and RPBE are single points on those structures. optB88-vdW is close kin to rev-vdW-DF2, so their agreement shows little, and RPBE has no dispersion, so it binds large fragments too weakly. A star marks what is adsorbed. Each fragment is alone in its cell on a clean face, where a film that grows is crowded and rough. Energies are electronic, with no zero-point energy unless they say so. The slab is Ir72, with its lowest 36 atoms held, in a cell of 1.09 nm² by 22.5 Å, with a dipole correction. Its k-mesh is 2×2 shifted for structures and 3×3 shifted for energies, which are extrapolated from a Gaussian smearing of 0.2 eV. Each energy had a search for lower electronic states. rev-vdW-DF2's also tested for a magnet, and the other methods have spin only where it found one. Wavenumbers are with the slab held still, so by the reduced mass the stretch of a bond to one of its atoms is too low, by up to about half where that atom is much the lighter. Reactants and products are each at their lowest found, and apart, from runs that aren't among those timed here. Atoms count as bonded within 1.22 times the sum of their covalent radii plus 0.1 Å, and hollows of different stacking aren't told apart.", "search": "The learned potential PET-MAD began 18 scans and 40 guesses with the bonds half made, and refined the lowest, which it also tried at 24 other places. Another learned potential climbed from 32 copies of the lowest tops. DFT tried 4 of the lowest paths, and a lower one may exist. Moves between sites and conformers are taken to be faster than the step. One calculator jumped between all these structures, which is the likely cause of any warning on its trajectory's energy.", "known_errors": ["Against 15 barriers of small molecules on Ru, Rh, Ir and NiAl, derived from measurements (three are those of functionals that match molecular beams, one of them RPBE), the mean absolute error was 0.41 eV (46% of the mean size) in rev-vdW-DF2, 0.50 (55%) in r²SCAN+rVV10, 0.35 (39%) in optB88-vdW and 0.16 (18%) in RPBE. On average rev-vdW-DF2 put the 7 from the gas 0.56 eV (77%) too low, the 5 splittings on the surface 0.29 eV (31%) too low and the 3 recombinations 0.28 eV (22%) too high. In rev-vdW-DF2, 29 differences between them of over 0.2 eV (0.87 on average) were 58% off, and 86% had the right sign. So rev-vdW-DF2 missed our pass mark (0.2 eV and 25%, with differences under 50% off and 85% right in sign). RPBE met it. Trends between faces are barely tested. No measured case had a halogen, a precursor or a large ligand, or was on Mo or a silicide.", "No measured case had B, Si, P, a bare cluster or a C–C scission, and the error in an energy of formation grows with each atom.", "A random 162 steps were searched again on PET-MAD alone, about three times as hard and from another seed. In rev-vdW-DF2 its top was over 0.1 eV lower (about 14% of a typical barrier) in 24, and that much higher in 11. Only 10 of the lower ones were converged saddles that lead to the products, and those were at most 0.5 eV lower.", "As a test of the program alone, VASP made r²SCAN+rVV10 single points on the same structures for 1099 steps of smaller fragments without spin. Its barriers differed from our DFT code's by a mean 0.004 eV (0.6% of their mean size), and by at most 0.03."], "outcome": "The top is a saddle that was converged on DFT's forces, with a negative curvature along its mode. DFT relaxations from its two sides gave the structures before and after it. Those could stop at 0.05 eV/Å, so either may be a shelf and no true minimum.", "top_above_the_reactants_eV": {"rev-vdW-DF2": 1.23, "r²SCAN+rVV10": 1.13, "optB88-vdW": 1.34, "RPBE": 1.19, "range": "0.21 eV, 17% of their mean size (0.21 eV without RPBE)"}, "reaction_energy_eV": {"rev-vdW-DF2": -0.61, "r²SCAN+rVV10": -0.81, "optB88-vdW": -0.49, "RPBE": -0.61, "range": "0.32 eV, 51% of their mean size (0.32 eV without RPBE)", "signs": "agree"}, "rates": {"about": "By transition-state theory, at kT/h over the highest in free energy of the top and the two sides, with no tunnelling, diffusion or count of equivalent paths. Where two fragments meet, a constant is per site, and is to be multiplied by both coverages. The adsorbate's atoms vibrate harmonically on a rigid slab, with imaginary modes and those under 50 cm⁻¹ raised to that, which understates the entropy of what is loosely bound.", "°C": [200, 300, 400], "forward": {"rev-vdW-DF2_zero_point_change_to_the_top_eV": -0.03, "rev-vdW-DF2_prefactor_over_the_top_at_300_°C_per_s": "5.4e+12", "log10_rate_constant_per_s": {"rev-vdW-DF2": [0.0, 2.2, 3.8], "r²SCAN+rVV10": [1.0, 3.0, 4.5], "optB88-vdW": [-1.3, 1.2, 2.9], "RPBE": [0.4, 2.6, 4.1], "range": [2.3, 1.8, 1.6], "range_without_RPBE": [2.3, 1.8, 1.6]}}, "backward": {"rev-vdW-DF2_zero_point_change_to_the_top_eV": -0.03, "rev-vdW-DF2_prefactor_over_the_top_at_300_°C_per_s": "1.1e+13", "log10_rate_constant_per_s": {"rev-vdW-DF2": [-6.3, -2.9, -0.5], "r²SCAN+rVV10": [-7.5, -3.8, -1.3], "optB88-vdW": [-6.3, -2.9, -0.5], "RPBE": [-5.8, -2.5, -0.1], "range": [1.7, 1.3, 1.2], "range_without_RPBE": [1.2, 0.9, 0.8]}}}, "in_rev-vdW-DF2": {"apart": {"BNB*": "B to 3 Ir (×2); N to 1 Ir", "B*": "B to 4 Ir", "BN*": "B to 3 Ir; N to 2 Ir"}, "along_the_path": {"before": {"eV_against_the_top_on_the_structures_mesh": -1.15, "parting_N2–B3_Å": 1.45, "bonded": "B to 4 Ir (×2); N to 2 Ir"}, "top": {"eV_against_the_top_on_the_structures_mesh": 0.0, "parting_N2–B3_Å": 2.36, "bonded": "B to 4 Ir (×2); N to 1 Ir"}, "after": {"eV_against_the_top_on_the_structures_mesh": -1.37, "parting_N2–B3_Å": 3.07, "bonded": "B to 3 Ir; N to 2 Ir; B to 4 Ir"}}, "at_the_top": {"bonds_to_the_slab_Å": {"B1–Ir(s)": [2.08, 2.16, 2.4, 2.43], "N2–Ir(s)": [2.05], "B3–Ir(s)": [2.04, 2.05, 2.1, 2.15]}, "own_bonds_Å": {"B1–N2": 1.38}, "bader_charge_e": 0.12, "bader_charges_e": {"B1": 1.06, "N2": -1.3, "B3": 0.36}, "work_function_eV": {"clean": 5.53, "with_it": 5.73}, "d_band_centre_of_the_bonded_atoms_when_clean_eV": -2.06, "largest_move_of_a_slab_atom_Å": 0.13, "wavenumbers_cm-1": "229i 248 307 320 409 428 570 581 1262", "structure_Å": "B1 0.00 0.00 0.39; N2 -0.93 0.59 1.23; B3 -2.54 1.75 -0.05; Ir(s) -0.87 1.51 -1.30; Ir(s) 1.21 -0.24 -1.29; Ir(s) -2.35 -0.39 0.11; Ir(s) -0.25 -2.11 0.01; Ir(s) -3.03 3.25 -1.35; Ir(s) -4.56 1.43 0.06"}}, "run_times": ["a search for a fragment's poses with the learned potential PET-MAD (75 atoms): 357 s on 16 vCPUs (AMD EPYC).", "a search for a step's saddles with the learned potential PET-MAD (75 atoms): 1,218 s on 16 vCPUs (Intel Xeon).", "rev-vdW-DF2 search for a saddle and its ends in our DFT code, with the learned potential PET-MAD choosing the steps, 2 runs (75 atoms): 589 to 1,811 s each on 16 vCPUs (Intel Xeon).", "rev-vdW-DF2 relaxation of a slab in our DFT code (72 atoms): 37 s on 16 vCPUs (AMD EPYC).", "rev-vdW-DF2 single point on a slab in our DFT code, with a search for lower electronic states, 3 runs (72 to 75 atoms): 26 to 293 s each on 16 vCPUs (AMD EPYC).", "r²SCAN+rVV10 single point on a slab in our DFT code, with a search for lower electronic states, 2 runs (72 to 75 atoms): 165 to 478 s each on 16 vCPUs (AMD EPYC, Intel Xeon).", "optB88-vdW single point on a slab in our DFT code, with a search for lower electronic states, 2 runs (72 to 75 atoms): 40 to 43 s each on 16 vCPUs (AMD EPYC).", "RPBE single point on a slab in our DFT code, with a search for lower electronic states, 2 runs (72 to 75 atoms): 47 to 122 s each on 16 vCPUs (AMD EPYC, Intel Xeon).", "searches for saddles and their ends with a learned potential, and not DFT (75 atoms): 19 s on one shared H100.", "rev-vdW-DF2 force constants of an adsorbate by finite differences in our DFT code (75 atoms): 885 s on 16 vCPUs (Intel Xeon)."]}